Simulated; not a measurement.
{"formula": "CaB2O4", "space_group": "Pbcn", "property": "spin–orbit splittings at the band edges", "method": {"name": "r²SCAN with spin–orbit coupling", "program": "dft", "known_error": "In our tests on 11 semiconductors with no atom heavier than tellurium, r²SCAN's split-off energies were typically 5% under the measured ones (in Carrier and Wei, arXiv:cond-mat/0403409), while its gaps are usually too narrow, and its spin splittings have had only one test against measurement (Sakano et al., arXiv:1205.3005)."}, "notes": ["The bands, and so the gap, were made self-consistent with spin–orbit coupling, with no atom moved.", "The crystal has an inversion, which with time reversal keeps every level twofold, so no band's spins are split.", "Coordinates of k are in the reciprocal axes of the conventional cell.", "The remaining notes are on the crystal's structure and ground state.", "A real form can lie above another if it is made at high pressure or temperature. DFT can also misrank two forms, as r²SCAN puts rutile above anatase, and hcp Co above bcc.", "The gap in r²SCAN is typically 20 to 30% too narrow, by our tests."], "caution": "The crystal's structure or ground state is in some doubt; see the notes after the results.", "structure": {"cell": {"a": 11.601, "b": 4.284, "c": 6.19}, "sites": [["Ca", "4c", 0, 0.2258, 0.25], ["B", "8d", 0.1924, 0.3287, 0.6263], ["O", "8d", 0.0864, 0.2278, 0.5906], ["O", "8d", 0.2079, 0.3482, 0.1493]], "relaxed_in": "r²SCAN", "starting_structure": "a measured one from the Crystallography Open Database"}, "values": {"r²SCAN_gap_without_the_coupling_eV": 5.97, "r²SCAN_gap_with_the_coupling_eV": 5.96, "valence_top_at": "near k = (0, 0.48, 0)", "conduction_bottom_at": "Γ", "valence_spin_splitting_meV": 0, "valence_spin_splitting_coefficient_α_eV_Å": 0, "conduction_spin_splitting_meV": 0, "conduction_spin_splitting_coefficient_α_eV_Å": 0}, "ground_state": {"method": "r²SCAN", "program": "dft", "energy_above_hull_meV_per_atom": 22, "magnetic_order": "none"}, "notes_on_the_results": {"notes": ["Without the coupling, neither edge is a threefold level that lies clear of the other bands, so no split-off energy is given.", "The remaining notes are on the crystal's structure and ground state.", "The crystal lies 22 meV per atom above another structure of this formula, a measured one (COD 9009534) in space group Pccn."]}, "run_times": {"this_property": ["r²SCAN+SOC single point with band energies (28 atoms, 36 k-points, with a search for the band edges over many further k-points): 17 s on 16 vCPUs (AMD EPYC)."]}}